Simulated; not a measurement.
{"formula": "C12H8Cl4N2", "space_group": "C2/c", "property": "refractive index and optical absorption", "method": {"name": "r²SCAN+rVV10 by independent particles, moved to HSE06's gap, without excitons, local fields, phonons or spin–orbit coupling", "program": "dft", "known_error": "In our tests on three crystals of molecules or rare-gas atoms the refractive index was 6 to 9% too high, partly because their relaxed cells are denser than the measured ones."}, "notes": ["Local fields, which are strong in a molecule or a molecular ion, would lower the index most along its bonds, and can halve the birefringence.", "The onsets rest on HSE06's gap, which is too narrow in such crystals, and leave out excitons, which lower a real edge and so take back much of that error, or reverse it. In our two tests, that gap lay 0.3 and 0.4 eV above the measured edge of absorption.", "Coordinates of k are in the reciprocal axes of the conventional cell.", "The remaining notes are on the crystal's structure and ground state.", "In a crystal of molecules, the gap in r²SCAN+rVV10 was typically 35 to 45% narrower than by G₀W₀ in our tests."], "structure": {"cell": {"a": 23.929, "b": 3.803, "c": 17.323, "beta": 131.24}, "sites": [["C", "8f", 0.0352, 0.2063, 0.2598], ["C", "8f", 0.0368, 0.3431, 0.1862], ["C", "8f", 0.1011, 0.3608, 0.2017], ["C", "8f", 0.1041, 0.0919, 0.3511], ["C", "8f", 0.1688, 0.1032, 0.3668], ["C", "8f", 0.1693, 0.2385, 0.2922], ["H", "8f", 0.0136, 0.4481, 0.3844], ["H", "8f", 0.2202, 0.0044, 0.438], ["H", "8f", 0.2192, 0.2781, 0.6198], ["H", "8f", 0.236, 0.4199, 0.2661], ["N", "8f", 0.233, 0.2382, 0.3063], ["Cl", "8f", 0.0983, 0.4528, 0.6077], ["Cl", "8f", 0.1139, 0.077, 0.9533]], "relaxed_in": "r²SCAN+rVV10", "starting_structure": "a measured one from the Crystallography Open Database"}, "values": {"refractive_index_at_long_wavelengths": 1.92, "electronic_permittivity": 3.68, "refractive_index_at_589_nm": 2.0, "refractive_index_at_589_nm_by_polarisation": {"along b": 1.69, "nearly perpendicular to the ab plane": 2.0, "at 7° from a": 2.26}, "birefringence_at_long_wavelengths": 0.479, "birefringence_at_589_nm": 0.575, "abbe_number": 15, "onset_of_direct_absorption_at_1_per_μm_eV": 3.79, "onset_above_band_gap_eV": 0.09, "onset_of_direct_absorption_at_10_per_μm_eV": 3.88, "direct_absorption_at_589_nm_per_μm": 0, "efficiency_of_an_ideal_solar_cell_0.5_μm_thick_by_direct_absorption_percent": 0.3}, "ground_state": {"method": "r²SCAN+rVV10", "program": "dft", "energy_above_hull_meV_per_atom": 255, "magnetic_order": "none"}, "notes_on_the_results": {"notes": ["Every transition is moved up by 0.68 eV, which makes the least direct gap 3.79 eV, as in HSE06. The band gap in HSE06 is 3.70 eV, and without phonons nothing is absorbed between the two.", "The transition across r²SCAN+rVV10's least direct gap, at the zone-boundary point k = (1, 0, 0), is allowed: its Kane energy 2|p|²/m is 1.71 eV, as a mean over polarisations. That is summed over the 2 transitions within about 0.03 eV of the lowest.", "Some polarisation reaches 1 per μm at 3.79 eV, and at 3.90 eV all of them do, a spread of 0.10 eV. The first polarisation lies at 27° from a and the last along b, 90° apart.", "Up to 11 eV, the mean ε₂, smoothed by 0.1 eV, has peaks of 6.5 at 4.3 eV, 5.2 at 5.4 eV and 2.4 at 6.6 eV."]}, "run_times": {"this_property": ["HSE06 single point with band energies (52 atoms, 12 k-points, bands at 3 k-points): 39 s on 16 vCPUs (AMD EPYC).", "r²SCAN+rVV10 single point with independent-particle optics (52 atoms, 48 k-points, 230 bands, k·p interpolation between the k-points): 54 s on 16 vCPUs (AMD EPYC).", "r²SCAN+rVV10 single point with independent-particle optics (52 atoms, 48 k-points, 1 k-point for the optics, 76 empty bands): 31 s on 16 vCPUs (AMD EPYC).", "Together these used 33 vCPU-minutes."]}}